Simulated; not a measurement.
{"formula": "Sr3Rh2Ga4", "space_group": "C2/m", "property": "Bader charges", "method": {"name": "r²SCAN, with Bader's analysis of the density", "program": "our DFT code", "known_error": "In our tests on over 100 crystals, our DFT code's and VASP's mean charges of an element differed by 0.01 e in the median, and by about 0.3 e at most, in perchlorates, where our DFT code's match a calculation with all the electrons."}, "notes": ["Sites are numbered by element in the order of the structure's list, and are given only where an element's atoms differ by 0.05 e or more.", "A Bader charge is not an oxidation state: in a salt it's usually smaller, and in an alloy it also counts how the atoms share the space.", "Our own script averages the atoms' charges, and gives any maximum of the density on a bond between two like atoms of a non-metal or metalloid to those atoms.", "Electrons between the atoms, as in an electride, count as an atom's unless the density has a maximum there."], "structure": {"cell": {"a": 11.565, "b": 4.439, "c": 8.596, "beta": 104.76}, "sites": [["Sr", "2a", 0, 0, 0], ["Sr", "4i", 0.389, 0, 0.3103], ["Rh", "4i", 0.3038, 0, 0.6428], ["Ga", "4i", 0.1236, 0, 0.4054], ["Ga", "4i", 0.2752, 0, 0.9233]], "relaxed_in": "r²SCAN", "starting_structure": "a calculated one from the Alexandria database"}, "values": {"mean_charges_e": {"Sr": 1.33, "Rh": -1.08, "Ga": -0.46}, "charges_of_unlike_sites_e": {"Ga1": -0.22, "Ga2": -0.69}, "mean_basin_volumes_Å3": {"Sr": 20.2, "Rh": 25.6, "Ga": 25.4}}, "ground_state": {"method": "r²SCAN", "program": "our DFT code", "energy_above_hull_meV_per_atom": 70, "magnetic_order": "none"}, "run_times": {"this_property": ["Our DFT code, r²SCAN single point with Bader charges (9 atoms, 480 k-points): 16 s on 16 vCPUs (AMD EPYC)."]}}